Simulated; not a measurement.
{"formula": "FeTa2O6", "space_group": "P4_2/mnm", "property": "Bader charges", "method": {"name": "r²SCAN+U (U = 2.5 eV on Fe), with Bader's analysis of the density", "program": "our DFT code", "known_error": "In our tests on over 100 crystals, our DFT code's and VASP's mean charges of an element differed by 0.01 e in the median, and by about 0.3 e at most, in perchlorates, where our DFT code's match a calculation with all the electrons."}, "notes": ["A Bader charge is not an oxidation state: in a salt it's usually smaller, and in an alloy it also counts how the atoms share the space.", "Our own script averages the atoms' charges, and gives any maximum of the density on a bond between two like atoms of a non-metal or metalloid to those atoms.", "The values leave out spin–orbit coupling.", "The remaining notes are on the crystal's structure and ground state.", "In our tests on oxides, the gap in r²SCAN with a U missed measured ones by 0.5 eV on average, and was about as often too wide as too narrow.", "r²SCAN+U can choose the wrong magnetic order, or give one to a crystal that really has none."], "values": {"mean_charges_e": {"Fe": 1.54, "Ta": 3.06, "O": -1.28}, "mean_basin_volumes_Å3": {"Fe": 9.5, "Ta": 9.0, "O": 12.9}}, "structure": {"cell": {"a": 4.77, "c": 9.203}, "sites": [["Fe", "2a", 0, 0, 0], ["Ta", "4e", 0, 0, 0.3307], ["O", "4f", 0.3116, 0.3116, 0], ["O", "8j", 0.2932, 0.2932, 0.32]], "relaxed_in": "r²SCAN+U (U = 2.5 eV on Fe)", "starting_structure": "a measured one from the Crystallography Open Database"}, "ground_state": {"method": "r²SCAN+U", "program": "our DFT code", "energy_above_hull_meV_per_atom": 0, "magnetic_order": "antiferromagnetic"}, "run_times": {"this_property": ["Our DFT code, r²SCAN+U single point with Bader charges (36 atoms, 96 k-points, spin-polarised): 53 s on 16 vCPUs (AMD EPYC)."]}}